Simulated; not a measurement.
{"formula": "Cr2TaS6", "space_group": "C2/m", "property": "magnetic ground state among collinear orders", "method": {"name": "r²SCAN+rVV10", "program": "dft", "known_error": "On metals of V to Ni other than oxides and halides in our tests, it told rightly whether a magnet has a net moment or is an antiferromagnet in 82 of 96, made strong magnets' net moments 14% too large on average, and gave moments to 13 of 22 that have no magnetic order. Its competing phases and elements may have used one too. Put on one zero, their energies agreed within 0.13 meV per atom in nine of ten, but about one magnetic run in fifty ended in another state."}, "notes": ["The moments are spins alone, and a site's is that within a sphere whose radius is about 0.4 of its atom's shortest bond.", "The values with spin–orbit coupling rest on a further run, with no atom moved and the spins started along c. All the others leave it out.", "Plain r²SCAN's moments in the antiferromagnetic metals that we tested were about right where the measured ones are large, but 1 to 2 μB too high where those are about 2 μB or less. Plain r²SCAN also gives moments, small or large, to many metals that have no magnetic order.", "Without a U, r²SCAN+rVV10 can turn an insulating sulfide or selenide with moments into a metal, as r²SCAN did GaV₄S₈ in our tests, though most such metals had no gap in HSE06 either."], "caution": "Some of these results are doubtful; see the notes after them.", "structure": {"cell": {"a": 15.194, "b": 3.398, "c": 7.056, "beta": 109.12}, "sites": [["Cr", "4i", 0.3298, 0, 0.6565], ["Ta", "2a", 0, 0, 0], ["S", "4i", 0.1682, 0, 0.1008], ["S", "4i", 0.1689, 0, 0.5736], ["S", "4i", 0.4982, 0, 0.7496]], "relaxed_in": "r²SCAN+rVV10", "starting_structure": "a calculated one from the Alexandria database"}, "values": {"magnetic_order": "antiferromagnetic", "kind_of_order_is_decided_in_this_method": true, "net_moment_μB_per_formula_unit": 0.0, "site_moments_μB": {"Cr": [2.41, -2.41]}, "with_spin_orbit": {"sizes_of_spin_moments_μB": {"Cr": 2.41}}, "without_it_on_the_same_k_points": {"sizes_of_spin_moments_μB": {"Cr": 2.41}}, "list_of_orders": [{"order": "parallel spins", "energy_meV_per_magnetic_atom": 0}, {"order": "spins opposed in none of the Cr–Cr pairs at 3.39 Å, none at 3.40 Å, none at 5.80 Å and half at 6.07 Å", "energy_meV_per_magnetic_atom": 5.7}, {"order": "spins opposed in none of the Cr–Cr pairs at 3.39 Å, none at 3.40 Å, none at 5.80 Å and all at 6.07 Å", "energy_meV_per_magnetic_atom": 9.7}, {"order": "spins opposed in none of the Cr–Cr pairs at 3.39 Å, none at 3.40 Å, all at 5.80 Å and none at 6.07 Å", "energy_meV_per_magnetic_atom": 13.6}, {"order": "the ground state's order (spins opposed in all of the Cr–Cr pairs at 3.39 Å, none at 3.40 Å, all at 5.80 Å and none at 6.07 Å)", "energy_meV_per_magnetic_atom": 43}]}, "ground_state": {"method": "r²SCAN+rVV10", "program": "dft", "energy_above_hull_meV_per_atom": 64}, "notes_on_the_results": {"notes": ["By their coarse meshes of k-points, the list's energies can be several meV off.", "Spins are opposed in all of the Cr–Cr pairs at 3.18 Å and in none at 3.40 Å.", "This is the lowest state found from 19 collinear starts. The list's distances and energies, per Cr, are from rougher runs with fewer k-points, on the structure relaxed from parallel spins. With the two compared states relaxed and with the full k-points, this state lies 6.1 meV per Cr below parallel spins. The list leaves out further states, from +24 up.", "This order ends lower than in the list, after a relaxation that strains the crystal by up to 2.6% and shifts atoms by up to 0.10 Å."]}}